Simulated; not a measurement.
{"series": "Ions by the loss of Cl from InClX, in the gas", "what_changes": "the ligand X", "about": "These values are gathered from the members' own records, and the series may have further members that aren't given here. A pair of members is compared in the methods that have both. The methods disagree on it if two put it in opposite orders, each by more than any stated margin, and it's otherwise too close to tell if one is within that margin. Signs are counted likewise. A percentage is null where the mean size is within the margin. Agreement between methods doesn't show that they're right.", "quantities": [{"quantity": "the threshold at 0 K of dissociative attachment, with the electron on what is lost, in eV", "methods_and_checks": ["A threshold is the least energy that an electron has to bring for the parts at rest, with no barrier or resonance calculated, and a negative one means that the step gives out energy. Single points in PySCF, in a triple-zeta basis with diffuse functions (quadruple zeta for CCSD(T)), on ωB97X-D3(BJ) structures, with a shared spin–orbit shift and, unless the value is vertical, zero-point energy. A member may never have been made. Each ion has the lowest form that any start reached. Other isomers weren't searched for, and may lie lower. Thresholds of attachment aren't checked against measurements."], "members": [{"member": "e⁻ + InHCl → InH + Cl⁻ (X = H)", "ωB97M-V": -0.87, "PBE0-D3(BJ)": -0.74, "r²SCAN-D4": -0.64, "B2GP-PLYP-D3(BJ)": -0.85, "CCSD(T)": -0.91}, {"member": "e⁻ + InMeCl → InMe + Cl⁻ (X = Me)", "ωB97M-V": -0.81, "PBE0-D3(BJ)": -0.68, "r²SCAN-D4": -0.59, "B2GP-PLYP-D3(BJ)": -0.8, "CCSD(T)": -0.85}, {"member": "e⁻ + InEtCl → InEt + Cl⁻ (X = Et)", "ωB97M-V": -0.68, "PBE0-D3(BJ)": -0.55, "r²SCAN-D4": -0.43, "B2GP-PLYP-D3(BJ)": -0.67, "CCSD(T)": -0.72}, {"member": "e⁻ + InFCl → InF + Cl⁻ (X = F)", "ωB97M-V": -1.85, "PBE0-D3(BJ)": -1.72, "r²SCAN-D4": -1.64, "B2GP-PLYP-D3(BJ)": -1.88, "CCSD(T)": -1.89}, {"member": "e⁻ + InCl2 → InCl + Cl⁻ (X = Cl)", "ωB97M-V": -1.71, "PBE0-D3(BJ)": -1.6, "r²SCAN-D4": -1.52, "B2GP-PLYP-D3(BJ)": -1.75, "CCSD(T)": -1.76}, {"member": "e⁻ + InClBr → InBr + Cl⁻ (X = Br)", "ωB97M-V": -1.65, "PBE0-D3(BJ)": -1.54, "r²SCAN-D4": -1.47, "B2GP-PLYP-D3(BJ)": -1.69, "CCSD(T)": -1.7}, {"member": "e⁻ + InClI → InI + Cl⁻ (X = I)", "ωB97M-V": -1.54, "PBE0-D3(BJ)": -1.43, "r²SCAN-D4": -1.36, "B2GP-PLYP-D3(BJ)": -1.59, "CCSD(T)": -1.57}, {"member": "e⁻ + InCl(NH2) → In(NH2) + Cl⁻ (X = NH2, amido)", "ωB97M-V": -1.31, "PBE0-D3(BJ)": -1.18, "r²SCAN-D4": -1.1, "B2GP-PLYP-D3(BJ)": -1.33, "CCSD(T)": -1.34}, {"member": "e⁻ + InCl(NMe2) → In(NMe2) + Cl⁻ (X = NMe2, dimethylamido)", "ωB97M-V": -1.12, "PBE0-D3(BJ)": -0.99, "r²SCAN-D4": -0.93, "B2GP-PLYP-D3(BJ)": -1.15, "CCSD(T)": -1.21}, {"member": "e⁻ + InCl(NEtMe) → In(NEtMe) + Cl⁻ (X = NEtMe, ethylmethylamido)", "ωB97M-V": -1.12, "PBE0-D3(BJ)": -1.0, "r²SCAN-D4": -0.93, "B2GP-PLYP-D3(BJ)": -1.15, "CCSD(T)": -1.21}, {"member": "e⁻ + InCl(NEt2) → In(NEt2) + Cl⁻ (X = NEt2, diethylamido)", "ωB97M-V": -1.11, "PBE0-D3(BJ)": -0.99, "r²SCAN-D4": -0.93, "B2GP-PLYP-D3(BJ)": -1.15, "CCSD(T)": -1.21}, {"member": "e⁻ + InCl(OH) → In(OH) + Cl⁻ (X = OH, hydroxo)", "ωB97M-V": -1.58, "PBE0-D3(BJ)": -1.44, "r²SCAN-D4": -1.36, "B2GP-PLYP-D3(BJ)": -1.61, "CCSD(T)": -1.62}, {"member": "e⁻ + InCl(OMe) → In(OMe) + Cl⁻ (X = OMe, methoxo)", "ωB97M-V": -1.58, "PBE0-D3(BJ)": -1.44, "r²SCAN-D4": -1.34, "B2GP-PLYP-D3(BJ)": -1.6, "CCSD(T)": -1.61}, {"member": "e⁻ + InCl(OEt) → In(OEt) + Cl⁻ (X = OEt, ethoxo)", "ωB97M-V": -1.54, "PBE0-D3(BJ)": -1.41, "r²SCAN-D4": -1.31, "B2GP-PLYP-D3(BJ)": -1.57, "CCSD(T)": -1.58}, {"member": "e⁻ + InCl(OiPr) → In(OiPr) + Cl⁻ (X = OiPr, isopropoxo)", "ωB97M-V": -1.53, "PBE0-D3(BJ)": -1.39, "r²SCAN-D4": -1.29, "B2GP-PLYP-D3(BJ)": -1.56, "CCSD(T)": -1.57}, {"member": "e⁻ + InCl(OtBu) → In(OtBu) + Cl⁻ (X = OtBu, tert-butoxo)", "ωB97M-V": -1.52, "PBE0-D3(BJ)": -1.38, "r²SCAN-D4": -1.29, "B2GP-PLYP-D3(BJ)": -1.55, "CCSD(T)": -1.56}], "agreement": {"margin": 0.05, "all methods": {"on_each_member's_sign": {"agree": 16, "disagree": 0}, "on_each_pair's_order": {"agree": 101, "disagree": 0, "too_close_to_tell": 19}}, "PBE0-D3(BJ) against ωB97M-V": {"on_each_member's_sign": {"agree": 16, "disagree": 0}, "on_each_pair's_order": {"agree": 104, "disagree": 0, "too_close_to_tell": 16}, "mean_difference": 0.128, "mean_absolute_difference_as_percent_of_the_mean_size": 9.5, "mean_absolute_difference_in_changes_between_members_as_percent_of_their_mean_size": 3.0}, "r²SCAN-D4 against ωB97M-V": {"on_each_member's_sign": {"agree": 16, "disagree": 0}, "on_each_pair's_order": {"agree": 101, "disagree": 0, "too_close_to_tell": 19}, "mean_difference": 0.212, "mean_absolute_difference_as_percent_of_the_mean_size": 15.8, "mean_absolute_difference_in_changes_between_members_as_percent_of_their_mean_size": 7.0}, "B2GP-PLYP-D3(BJ) against ωB97M-V": {"on_each_member's_sign": {"agree": 16, "disagree": 0}, "on_each_pair's_order": {"agree": 102, "disagree": 0, "too_close_to_tell": 18}, "mean_difference": -0.0237, "mean_absolute_difference_as_percent_of_the_mean_size": 2.1, "mean_absolute_difference_in_changes_between_members_as_percent_of_their_mean_size": 5.2}, "CCSD(T) against ωB97M-V": {"on_each_member's_sign": {"agree": 16, "disagree": 0}, "on_each_pair's_order": {"agree": 103, "disagree": 0, "too_close_to_tell": 17}, "mean_difference": -0.0494, "mean_absolute_difference_as_percent_of_the_mean_size": 3.7, "mean_absolute_difference_in_changes_between_members_as_percent_of_their_mean_size": 5.5}}}, {"quantity": "the threshold at 0 K of dissociative ionisation, in eV", "methods_and_checks": ["A threshold is the least energy that an electron has to bring for the parts at rest, with no barrier or resonance calculated, and a negative one means that the step gives out energy. Single points in PySCF, in a triple-zeta basis with diffuse functions (quadruple zeta for CCSD(T)), on ωB97X-D3(BJ) structures, with a shared spin–orbit shift and, unless the value is vertical, zero-point energy. A member may never have been made. Each ion has the lowest form that any start reached. Other isomers weren't searched for, and may lie lower. The check that follows covers only the members that are marked as within it. On 16 measured thresholds of dissociative ionisation (of halomethanes, three hydrides and three carbonyls), ωB97M-V is off by a mean of 0.25 eV (2.1%), which passes the limit of 3% that was set beforehand, as do its trends."], "members": [{"member": "e⁻ + InHCl → InH⁺ + Cl + 2 e⁻ (X = H)", "ωB97M-V": 10.74, "PBE0-D3(BJ)": 10.7, "r²SCAN-D4": 10.81, "B2GP-PLYP-D3(BJ)": 10.6, "CCSD(T)": 10.65}, {"member": "e⁻ + InMeCl → InMe⁺ + Cl + 2 e⁻ (X = Me)", "ωB97M-V": 10.18, "PBE0-D3(BJ)": 10.13, "r²SCAN-D4": 10.24, "B2GP-PLYP-D3(BJ)": 10.03, "CCSD(T)": 10.1}, {"member": "e⁻ + InEtCl → InEt⁺ + Cl + 2 e⁻ (X = Et)", "ωB97M-V": 9.86, "PBE0-D3(BJ)": 9.8, "r²SCAN-D4": 9.92, "B2GP-PLYP-D3(BJ)": 9.72, "CCSD(T)": 9.81}, {"member": "e⁻ + InFCl → InF⁺ + Cl + 2 e⁻ (X = F)", "ωB97M-V": 11.74, "PBE0-D3(BJ)": 11.71, "r²SCAN-D4": 11.81, "B2GP-PLYP-D3(BJ)": 11.69, "CCSD(T)": 11.71}, {"member": "e⁻ + InClBr → InBr⁺ + Cl + 2 e⁻ (X = Br)", "ωB97M-V": 11.15, "PBE0-D3(BJ)": 11.13, "r²SCAN-D4": 11.27, "B2GP-PLYP-D3(BJ)": 11.04, "CCSD(T)": 11.09}, {"member": "e⁻ + InClI → InI⁺ + Cl + 2 e⁻ (X = I)", "ωB97M-V": 10.8, "PBE0-D3(BJ)": 10.79, "r²SCAN-D4": 10.93, "B2GP-PLYP-D3(BJ)": 10.67, "CCSD(T)": 10.72}, {"member": "e⁻ + InCl(NH2) → In(NH2)⁺ + Cl + 2 e⁻ (X = NH2, amido)", "ωB97M-V": 10.18, "PBE0-D3(BJ)": 10.16, "r²SCAN-D4": 10.33, "B2GP-PLYP-D3(BJ)": 10.04, "CCSD(T)": 10.11}, {"member": "e⁻ + InCl(NMe2) → In(NMe2)⁺ + Cl + 2 e⁻ (X = NMe2, dimethylamido)", "ωB97M-V": 9.32, "PBE0-D3(BJ)": 9.28, "r²SCAN-D4": 9.41, "B2GP-PLYP-D3(BJ)": 9.23, "CCSD(T)": 9.27}, {"member": "e⁻ + InCl(NEtMe) → In(NEtMe)⁺ + Cl + 2 e⁻ (X = NEtMe, ethylmethylamido)", "ωB97M-V": 9.27, "PBE0-D3(BJ)": 9.22, "r²SCAN-D4": 9.36, "B2GP-PLYP-D3(BJ)": 9.18, "CCSD(T)": 9.23}, {"member": "e⁻ + InCl(NEt2) → In(NEt2)⁺ + Cl + 2 e⁻ (X = NEt2, diethylamido)", "ωB97M-V": 9.22, "PBE0-D3(BJ)": 9.15, "r²SCAN-D4": 9.3, "B2GP-PLYP-D3(BJ)": 9.12, "CCSD(T)": 9.17}, {"member": "e⁻ + InCl(OH) → In(OH)⁺ + Cl + 2 e⁻ (X = OH, hydroxo)", "ωB97M-V": 11.11, "PBE0-D3(BJ)": 11.04, "r²SCAN-D4": 11.16, "B2GP-PLYP-D3(BJ)": 11.05, "CCSD(T)": 11.07}, {"member": "e⁻ + InCl(OMe) → In(OMe)⁺ + Cl + 2 e⁻ (X = OMe, methoxo)", "ωB97M-V": 10.26, "PBE0-D3(BJ)": 10.24, "r²SCAN-D4": 10.47, "B2GP-PLYP-D3(BJ)": 10.25, "CCSD(T)": 10.3}, {"member": "e⁻ + InCl(OEt) → In(OEt)⁺ + Cl + 2 e⁻ (X = OEt, ethoxo)", "ωB97M-V": 10.22, "PBE0-D3(BJ)": 10.18, "r²SCAN-D4": 10.4, "B2GP-PLYP-D3(BJ)": 10.22, "CCSD(T)": 10.28}, {"member": "e⁻ + InCl(OiPr) → In(OiPr)⁺ + Cl + 2 e⁻ (X = OiPr, isopropoxo)", "ωB97M-V": 10.24, "PBE0-D3(BJ)": 10.19, "r²SCAN-D4": 10.39, "B2GP-PLYP-D3(BJ)": 10.22, "CCSD(T)": 10.29}, {"member": "e⁻ + InCl(OtBu) → In(OtBu)⁺ + Cl + 2 e⁻ (X = OtBu, tert-butoxo)", "ωB97M-V": 10.21, "PBE0-D3(BJ)": 10.14, "r²SCAN-D4": 10.33, "B2GP-PLYP-D3(BJ)": 10.2, "CCSD(T)": 10.25}], "agreement": {"margin": 0.05, "all methods": {"on_each_member's_sign": {"agree": 15, "disagree": 0}, "on_each_pair's_order": {"agree": 90, "disagree": 0, "too_close_to_tell": 15}}, "PBE0-D3(BJ) against ωB97M-V": {"on_each_member's_sign": {"agree": 15, "disagree": 0}, "on_each_pair's_order": {"agree": 90, "disagree": 0, "too_close_to_tell": 15}, "mean_difference": -0.0427, "mean_absolute_difference_as_percent_of_the_mean_size": 0.4, "mean_absolute_difference_in_changes_between_members_as_percent_of_their_mean_size": 2.8}, "r²SCAN-D4 against ωB97M-V": {"on_each_member's_sign": {"agree": 15, "disagree": 0}, "on_each_pair's_order": {"agree": 91, "disagree": 0, "too_close_to_tell": 14}, "mean_difference": 0.109, "mean_absolute_difference_as_percent_of_the_mean_size": 1.1, "mean_absolute_difference_in_changes_between_members_as_percent_of_their_mean_size": 6.7}, "B2GP-PLYP-D3(BJ) against ωB97M-V": {"on_each_member's_sign": {"agree": 15, "disagree": 0}, "on_each_pair's_order": {"agree": 91, "disagree": 0, "too_close_to_tell": 14}, "mean_difference": -0.0827, "mean_absolute_difference_as_percent_of_the_mean_size": 0.8, "mean_absolute_difference_in_changes_between_members_as_percent_of_their_mean_size": 7.6}, "CCSD(T) against ωB97M-V": {"on_each_member's_sign": {"agree": 15, "disagree": 0}, "on_each_pair's_order": {"agree": 91, "disagree": 0, "too_close_to_tell": 14}, "mean_difference": -0.03, "mean_absolute_difference_as_percent_of_the_mean_size": 0.5, "mean_absolute_difference_in_changes_between_members_as_percent_of_their_mean_size": 6.9}}}, {"quantity": "the threshold at 0 K of dissociative attachment, with the electron on what remains, in eV", "methods_and_checks": ["A threshold is the least energy that an electron has to bring for the parts at rest, with no barrier or resonance calculated, and a negative one means that the step gives out energy. Single points in PySCF, in a triple-zeta basis with diffuse functions (quadruple zeta for CCSD(T)), on ωB97X-D3(BJ) structures, with a shared spin–orbit shift and, unless the value is vertical, zero-point energy. A member may never have been made. Each ion has the lowest form that any start reached. Other isomers weren't searched for, and may lie lower. Thresholds of attachment aren't checked against measurements."], "members": [{"member": "e⁻ + InHCl → InH⁻ + Cl (X = H)", "ωB97M-V": 2.45, "PBE0-D3(BJ)": 2.4, "r²SCAN-D4": 2.48, "B2GP-PLYP-D3(BJ)": 2.41, "CCSD(T)": 2.32}, {"member": "e⁻ + InMeCl → InMe⁻ + Cl (X = Me)", "ωB97M-V": 2.67, "PBE0-D3(BJ)": 2.62, "r²SCAN-D4": 2.69, "B2GP-PLYP-D3(BJ)": 2.6, "CCSD(T)": 2.52}, {"member": "e⁻ + InEtCl → InEt⁻ + Cl (X = Et)", "ωB97M-V": 2.74, "PBE0-D3(BJ)": 2.69, "r²SCAN-D4": 2.77, "B2GP-PLYP-D3(BJ)": 2.67, "CCSD(T)": 2.6}, {"member": "e⁻ + InFCl → InF⁻ + Cl (X = F)", "ωB97M-V": 1.55, "PBE0-D3(BJ)": 1.51, "r²SCAN-D4": 1.59, "B2GP-PLYP-D3(BJ)": 1.46, "CCSD(T)": 1.43}, {"member": "e⁻ + InClBr → InBr⁻ + Cl (X = Br)", "ωB97M-V": 1.4, "PBE0-D3(BJ)": 1.39, "r²SCAN-D4": 1.46, "B2GP-PLYP-D3(BJ)": 1.32, "CCSD(T)": 1.29}, {"member": "e⁻ + InClI → InI⁻ + Cl (X = I)", "ωB97M-V": 1.37, "PBE0-D3(BJ)": 1.36, "r²SCAN-D4": 1.44, "B2GP-PLYP-D3(BJ)": 1.3, "CCSD(T)": 1.27}, {"member": "e⁻ + InCl(NMe2) → In(NMe2)⁻ + Cl (X = NMe2, dimethylamido)", "ωB97M-V": 2.35, "PBE0-D3(BJ)": 2.3, "r²SCAN-D4": 2.34, "B2GP-PLYP-D3(BJ)": 2.27, "CCSD(T)": 2.18}, {"member": "e⁻ + InCl(NEtMe) → In(NEtMe)⁻ + Cl (X = NEtMe, ethylmethylamido)", "ωB97M-V": 2.37, "PBE0-D3(BJ)": 2.33, "r²SCAN-D4": 2.38, "B2GP-PLYP-D3(BJ)": 2.29, "CCSD(T)": 2.19}, {"member": "e⁻ + InCl(NEt2) → In(NEt2)⁻ + Cl (X = NEt2, diethylamido)", "ωB97M-V": 2.41, "PBE0-D3(BJ)": 2.36, "r²SCAN-D4": 2.42, "B2GP-PLYP-D3(BJ)": 2.32, "CCSD(T)": 2.21}, {"member": "e⁻ + InCl(OH) → In(OH)⁻ + Cl (X = OH, hydroxo)", "ωB97M-V": 1.97, "PBE0-D3(BJ)": 1.93, "r²SCAN-D4": 2.0, "B2GP-PLYP-D3(BJ)": 1.87, "CCSD(T)": 1.83}, {"member": "e⁻ + InCl(OMe) → In(OMe)⁻ + Cl (X = OMe, methoxo)", "ωB97M-V": 1.9, "PBE0-D3(BJ)": 1.86, "r²SCAN-D4": 1.95, "B2GP-PLYP-D3(BJ)": 1.82, "CCSD(T)": 1.78}, {"member": "e⁻ + InCl(OEt) → In(OEt)⁻ + Cl (X = OEt, ethoxo)", "ωB97M-V": 1.9, "PBE0-D3(BJ)": 1.86, "r²SCAN-D4": 1.94, "B2GP-PLYP-D3(BJ)": 1.81, "CCSD(T)": 1.76}, {"member": "e⁻ + InCl(OiPr) → In(OiPr)⁻ + Cl (X = OiPr, isopropoxo)", "ωB97M-V": 1.88, "PBE0-D3(BJ)": 1.86, "r²SCAN-D4": 1.94, "B2GP-PLYP-D3(BJ)": 1.8, "CCSD(T)": 1.75}, {"member": "e⁻ + InCl(OtBu) → In(OtBu)⁻ + Cl (X = OtBu, tert-butoxo)", "ωB97M-V": 1.93, "PBE0-D3(BJ)": 1.89, "r²SCAN-D4": 1.97, "B2GP-PLYP-D3(BJ)": 1.86, "CCSD(T)": 1.81}], "agreement": {"margin": 0.05, "all methods": {"on_each_member's_sign": {"agree": 14, "disagree": 0}, "on_each_pair's_order": {"agree": 78, "disagree": 0, "too_close_to_tell": 13}}, "PBE0-D3(BJ) against ωB97M-V": {"on_each_member's_sign": {"agree": 14, "disagree": 0}, "on_each_pair's_order": {"agree": 80, "disagree": 0, "too_close_to_tell": 11}, "mean_difference": -0.0379, "mean_absolute_difference_as_percent_of_the_mean_size": 1.8, "mean_absolute_difference_in_changes_between_members_as_percent_of_their_mean_size": 2.9}, "r²SCAN-D4 against ωB97M-V": {"on_each_member's_sign": {"agree": 14, "disagree": 0}, "on_each_pair's_order": {"agree": 79, "disagree": 0, "too_close_to_tell": 12}, "mean_difference": 0.0343, "mean_absolute_difference_as_percent_of_the_mean_size": 1.7, "mean_absolute_difference_in_changes_between_members_as_percent_of_their_mean_size": 4.9}, "B2GP-PLYP-D3(BJ) against ωB97M-V": {"on_each_member's_sign": {"agree": 14, "disagree": 0}, "on_each_pair's_order": {"agree": 78, "disagree": 0, "too_close_to_tell": 13}, "mean_difference": -0.0779, "mean_absolute_difference_as_percent_of_the_mean_size": 3.8, "mean_absolute_difference_in_changes_between_members_as_percent_of_their_mean_size": 2.9}, "CCSD(T) against ωB97M-V": {"on_each_member's_sign": {"agree": 14, "disagree": 0}, "on_each_pair's_order": {"agree": 78, "disagree": 0, "too_close_to_tell": 13}, "mean_difference": -0.139, "mean_absolute_difference_as_percent_of_the_mean_size": 6.7, "mean_absolute_difference_in_changes_between_members_as_percent_of_their_mean_size": 6.1}}}]}